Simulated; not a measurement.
{"formula": "C4H9N9O5", "space_group": "P-1", "property": "relaxed structure and formation energy", "method": {"name": "r²SCAN+rVV10", "program": "dft", "known_error": "On molecular and organic crystals with hydrogen in our tests, none with a Hubbard U, it put 14 formation energies 0.1 eV per atom below their measured enthalpies, and made volumes 5% too small, on average. Its competing phases and elements may have used any of our builds. Put on one zero, their energies agreed within 0.13 meV per atom in nine of ten, but about one magnetic run in fifty ended in another state."}, "notes": ["The hull is built from a list of measured and predicted phases of these elements, in the same method. Most of those were relaxed by a learned potential and then loosely by DFT, which in a few left the potential's cell as it was.", "The formation energy leaves out zero-point energy, which matters with so much hydrogen, and in our tests those of compounds rich in N–H bonds lay 0.06 to 0.19 eV per atom below their measured enthalpies.", "The cohesive energy is relative to free atoms, and not to free molecules.", "An organic compound can lie far above the hull and still keep, since its bonds change only over high barriers.", "The groups are judged by their atoms' distances, and leave out bonds to metals.", "A label such as C1 counts that element's sites, in the structure's order.", "The formation energy is relative to graphite, H₂ molecules, O₂ molecules and N₂ molecules.", "Our list of phases has no other structure of this formula, so none was compared."], "caution": "Some of these results are doubtful; see the notes after them.", "values": {"formation_energy_eV_per_atom": -0.255, "energy_above_hull_meV_per_atom": 368, "cohesive_energy_eV_per_atom": 4.3, "band_gap_eV": 1.83, "gap_is_direct": true, "least_direct_gap_eV": 1.83, "density_g_per_cm3": 1.86, "volume_Å3_per_atom": 8.68, "magnetic_order": "none", "covalent_groups_of_non_metals_per_formula_unit": {"C3H2N5O5": 1, "CH7N4": 1}, "dimensions_of_bonding": 0, "is_polar": false, "nearest_neighbours_Å": {"H–N": 1.01, "C–O": 1.24, "O–N": 1.24, "C–N": 1.31}, "neighbours": {"C1 and C2": "2 N at 1.31 to 1.39 Å and 1 C at 1.45 Å", "C3": "1 O at 1.24 Å and 2 N at 1.36 and 1.37 Å", "C4": "3 N (1 at 1.32, 1 at 1.33 and 1 at 1.34 Å)", "H1, H5, H6 and H9": "1 N at 1.01 to 1.02 Å, facing 1 O at 2.00 to 2.22 Å (N–H···O 120 to 166°)", "H2 and H4": "1 N at 1.01 to 1.02 Å, facing 1 N at 2.11 to 2.15 Å (N–H···N 125 to 147°)", "H3, H7 and H8": "1 N at 1.02 to 1.03 Å, facing 1 O at 1.83 to 1.94 Å (N–H···O 162 to 169°)", "O1, O2, O3 and O4": "1 N at 1.24 to 1.26 Å", "O5": "1 C at 1.24 Å", "N1": "2 H at 1.02 and 1.03 Å (105° apart) and 1 N at 1.40 Å", "N2": "1 C at 1.31 Å and 1 N at 1.36 Å (C–N–N 105°)", "N3 and N4": "2 O at 1.24 to 1.26 Å (121° apart) and 1 C at 1.38 to 1.39 Å", "N5 and N6": "1 H at 1.02 Å, 1 N at 1.36 to 1.40 Å and 1 C at 1.34 to 1.36 Å (N–N–C 113 to 121°)", "N7": "1 H at 1.02 Å and 2 C at 1.37 Å (C–N–C 108°)", "N8 and N9": "2 H at 1.01 Å (118 to 119° apart) and 1 C at 1.32 to 1.33 Å"}, "lowest_mixture_of_other_formulas": [{"formula": "NH4HCO3", "space_group": "Pccn", "share_of_atoms": 0.556, "formation_energy_eV_per_atom": -0.965, "structure_is_from": "the Materials Project"}, {"formula": "N2", "space_group": "P4_2/mnm", "share_of_atoms": 0.259, "formation_energy_eV_per_atom": -0.047, "structure_is_from": "the Materials Project"}, {"formula": "NH4CH2O2N", "space_group": "Ibam", "share_of_atoms": 0.102, "formation_energy_eV_per_atom": -0.731, "structure_is_from": "the Materials Project"}, {"formula": "C", "share_of_atoms": 0.083}], "energy_above_that_mixture_meV_per_atom": 368}, "measured": ["Measured at 150 K: a = 3.648 Å, b = 10.984 Å, c = 13.201 Å, α = 107.20°, β = 95.39° and γ = 99.11° (Zhang et al., Journal of Materials Chemistry A, 2018; COD 7237232). The relaxed volume is 5.0% smaller. In the measured cell, the relaxed fractional coordinates put every atom but H within 0.17 Å of its measured place, and every H within 0.23 Å. A measured place of H is often rough, above all where it was found with X-rays, which hardly see H and put it too near the atom that it is bonded to.", "Measured: volume 9.14 Å³/atom (150 K, diffraction)."], "structure": {"cell": {"a": 3.468, "b": 10.978, "c": 13.182, "alpha": 107.79, "beta": 94.51, "gamma": 98.25}, "sites": [["C", "2i", 0.0701, 0.1486, 0.3494], ["C", "2i", 0.1429, 0.2469, 0.4544], ["C", "2i", 0.3396, 0.3459, 0.6288], ["C", "2i", 0.4053, 0.7451, 0.0107], ["H", "2i", 0.1749, 0.4575, 0.1714], ["H", "2i", 0.1711, 0.6035, 0.0672], ["H", "2i", 0.2294, 0.4863, 0.8339], ["H", "2i", 0.2138, 0.524, 0.6076], ["H", "2i", 0.2573, 0.0848, 0.8925], ["H", "2i", 0.2967, 0.1089, 0.03], ["H", "2i", 0.3919, 0.7091, 0.8491], ["H", "2i", 0.3267, 0.1432, 0.5593], ["H", "2i", 0.4311, 0.7426, 0.1652], ["O", "2i", 0.0811, 0.1007, 0.1677], ["O", "2i", 0.1165, 0.0724, 0.7392], ["O", "2i", 0.2862, 0.9854, 0.5812], ["O", "2i", 0.4027, 0.2858, 0.2753], ["O", "2i", 0.471, 0.3708, 0.7241], ["N", "2i", 0.0704, 0.5496, 0.8791], ["N", "2i", 0.0938, 0.3669, 0.4715], ["N", "2i", 0.1203, 0.976, 0.6605], ["N", "2i", 0.1896, 0.1775, 0.2605], ["N", "2i", 0.2154, 0.4271, 0.578], ["N", "2i", 0.2811, 0.6766, 0.9076], ["N", "2i", 0.2895, 0.2291, 0.5476], ["N", "2i", 0.3135, 0.6967, 0.0878], ["N", "2i", 0.3914, 0.1353, 0.9679]], "relaxed_in": "r²SCAN+rVV10", "before_relaxation": {"source": "a measured one from the Crystallography Open Database", "space_group": "P-1", "cell": {"a": 3.648, "b": 10.984, "c": 13.201, "alpha": 107.2, "beta": 95.39, "gamma": 99.11}, "sites": [["C", "2i", 0.0725, 0.1473, 0.3501], ["C", "2i", 0.1462, 0.2482, 0.4544], ["C", "2i", 0.3449, 0.3482, 0.6285], ["C", "2i", 0.4241, 0.7433, 0.0076], ["H", "2i", 0.116, 0.452, 0.163], ["H", "2i", 0.1909, 0.6179, 0.0684], ["H", "2i", 0.207, 0.493, 0.8368], ["H", "2i", 0.2097, 0.5092, 0.6095], ["H", "2i", 0.2848, 0.0908, 0.9041], ["H", "2i", 0.3117, 0.1091, 0.0238], ["H", "2i", 0.349, 0.7099, 0.8551], ["H", "2i", 0.3588, 0.1601, 0.5549], ["H", "2i", 0.4198, 0.7406, 0.152], ["O", "2i", 0.1167, 0.0938, 0.1706], ["O", "2i", 0.1528, 0.0717, 0.7381], ["O", "2i", 0.2879, 0.982, 0.5798], ["O", "2i", 0.4063, 0.2824, 0.2771], ["O", "2i", 0.4728, 0.3745, 0.7239], ["N", "2i", 0.0812, 0.5487, 0.8785], ["N", "2i", 0.0905, 0.3653, 0.4702], ["N", "2i", 0.1325, 0.9751, 0.6593], ["N", "2i", 0.2027, 0.1733, 0.2624], ["N", "2i", 0.2142, 0.4271, 0.5772], ["N", "2i", 0.2979, 0.6757, 0.9058], ["N", "2i", 0.2999, 0.2322, 0.548], ["N", "2i", 0.335, 0.6953, 0.0846], ["N", "2i", 0.3673, 0.139, 0.971]]}}, "notes_on_the_results": {"notes": ["DFT reaches this structure both by itself and after a learned potential has taken the relaxation's first steps. No distortion of lower symmetry was looked for, except any that an order of spins or orbitals brings, so the crystal may be unstable against one.", "The strongest bonds, judged by their lengths, form separate C₃H₂O₅N₅ and CH₇N₄ groups, and the shortest contact between those is H–O at 1.83 Å. That joins two of one kind of part, and not parts of different kinds. Between atoms other than H it is O–O at 2.77 Å.", "The relaxed crystal is itself among the listed phases, and the Materials Project or the COD lists a sample in its space group.", "No moments survive from a start with parallel spins.", "The band gap is direct, at the zone-boundary point k = (0, 0.5, 0). The conduction bands are as low at the zone-boundary point k = (0, 0, 0.5), to within 0.01 eV. Here k is in the reciprocal axes of the conventional cell.", "In our tests on crystals of molecules, so narrow a gap in r²SCAN+rVV10 was typically 25 to 40% narrower than HSE06's, which may itself be too narrow."]}, "run_times": {"relaxation_and_ground_state": ["The learned potential PET-MAD, first guess at the structure, which DFT may not use (54 atoms): 23 s on 4 vCPUs (Intel Xeon).", "r²SCAN+rVV10 single point, 2 runs (54 atoms, 20 k-points, spin-polarised): 20 to 32 s each on 16 vCPUs (Intel Xeon).", "r²SCAN+rVV10 relaxation, 4 runs (54 atoms): from 8 s (24 k-points, 2 steps) to 49 s (20 k-points, 13 steps) on 16 vCPUs, summing to 85 s.", "r²SCAN+rVV10 single point with band energies, 2 runs (54 atoms, 24 k-points): 7 s (bands at 30 k-points) and 17 s (bands at 106 k-points) on 16 vCPUs (AMD EPYC).", "Together these used 44 vCPU-minutes."]}}